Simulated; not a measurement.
{"formula": "NbV2Ir", "space_group": "P4_2/mmc", "property": "Mössbauer parameters", "of": {"nucleus": "193Ir"}, "method": {"name": "r²SCAN", "program": "dft", "known_error": "These runs use's own PAW data, which differ from the ground state's."}, "notes": ["Spin–orbit coupling is left out, which can move the gradients at and beside Ir. In our tests it moved some heavy elements' by next to nothing, and Bi's in Bi₂Se₃ by over half."], "structure": {"cell": {"a": 4.876, "c": 4.966}, "sites": [["Nb", "2e", 0, 0, 0.25], ["V", "4k", 0.254, 0.5, 0.5], ["Ir", "2c", 0, 0.5, 0]], "relaxed_in": "r²SCAN", "starting_structure": "a calculated one from the Open Quantum Materials Database"}, "values": {"sites": {"Ir": {"isomer_shift_mm_per_s": 2.09, "quadrupole_splitting_mm_per_s": -0.47, "Vzz_1e21_V_per_m2": -3.04, "asymmetry": 0.14, "Vzz_axis": "at right angles to c"}}}, "ground_state": {"method": "r²SCAN", "program": "dft", "energy_above_hull_meV_per_atom": 84, "magnetic_order": "none"}, "notes_on_the_results": {"notes": ["The parameters are for atoms at rest. Velocities are for the γ ray of 73 keV. The splitting has the sign of eQVzz, for the ground level's tabulated quadrupole moment Q of +751 mb (Stone, IAEA, INDC(NDS)-0833, 2021).", "By Löwdin's projections in the DFT code, Ir's d orbitals hold 7.85 electrons, and dxy + dx²−y² − (dxz + dyz)/2 − dz² is 0.00, with z along the axis of Vzz. These counts move charge from anions to cations, so they compare only between sites with like neighbours, and to about 0.03 electron. A positive imbalance makes Vzz more positive, but uneven p orbitals, which aren't counted, often outweigh it.", "The isomer shift is against Ir metal, from the density at the nucleus by a straight line that is fitted to the measured shifts of 7 sites. So few sites make the known error itself unsure, and five of them are complex ions, which we calculated in salts of our own choice."]}, "run_times": {"this_property": ["r²SCAN single point with electric field gradients (8 atoms, 3,168 k-points): 36 s on 4 vCPUs (Intel Xeon).", "r²SCAN single point with electric field gradients on a coarser k-mesh as a check (8 atoms, 1,458 k-points): 53 s on 4 vCPUs (Intel Xeon).", "r²SCAN single point (8 atoms, 686 k-points): 30 s on 4 vCPUs (Intel Xeon).", "Together these used 7.9 vCPU-minutes."]}}